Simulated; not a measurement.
{"formula": "FeAuO3", "space_group": "C2/m", "property": "altermagnetism and spin splitting", "method": {"name": "r²SCAN+U (U = 2.5 eV on Fe)", "program": "dft", "known_error": "Its classing of a given order agreed with a second analysis for all 137 antiferromagnets in our tests, so it is as sure as the calculated order and structure."}, "notes": ["In the calculated order, spins are opposed in all of the Fe–Fe pairs at 3.00 Å and in none at 3.54 Å. The real crystal's pattern can be another.", "The values leave out spin–orbit coupling.", "The remaining notes are on the crystal's structure and ground state.", "In our tests on oxides, the gap in r²SCAN with a U missed measured ones by 0.5 eV on average, and was about as often too wide as too narrow.", "r²SCAN+U can choose the wrong magnetic order, or give one to a crystal that really has none."], "values": {"is_altermagnet": false, "largest_spin_moment_within_a_sphere_μB": 3.81}, "structure": {"cell": {"a": 10.151, "b": 8.371, "c": 3.003, "beta": 102.91}, "sites": [["Fe", "4i", 0.1778, 0, 0.7024], ["Au", "4g", 0, 0.3161, 0], ["O", "4i", 0.3704, 0, 0.8239], ["O", "8j", 0.1381, 0.1477, 0.1699]], "relaxed_in": "r²SCAN+U (U = 2.5 eV on Fe)", "starting_structure": "a calculated one from the Alexandria database"}, "ground_state": {"method": "r²SCAN+U", "program": "dft", "energy_above_hull_meV_per_atom": 118, "magnetic_order": "antiferromagnetic"}, "notes_on_the_results": {"notes": ["It isn't an altermagnet, since a translation takes one spin's atoms to the other's, which makes the two spins' bands the same at every k-point. None of the orders that were searched is one."]}}